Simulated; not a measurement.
{"formula": "ZnSiO3", "space_group": "Ibam", "property": "surface energy and band edges", "of": {"face": "(1 0 0)", "termination": "half a plane of Zn, with 2 O at 1.12 Å beneath it as cut"}, "method": {"name": "r²SCAN on a slab, with HSE06 for the band edges that are marked so", "program": "dft", "known_error": "In our tests on ten faces, ionisation energies were on average 0.4 eV off in HSE06 and 0.8 in r²SCAN, and up to 1.1 and 1.7 too low (MgO), and seven faces' affinities 0.3 and 0.4 eV off on average, and up to 0.9 and 1.2; the surface energy is untested."}, "notes": ["The band edges are the crystal's own, and leave out the face's states in the gap.", "The cut leaves half of one plane on each side, and a face that ends in a whole plane can have very different values.", "The cut breaks 15.2 Zn–O (1.95 Å) bonds per nm², for the two new faces together.", "The slab is bare and stoichiometric. A learned potential (PET-OMat) chose its cut and starting positions, from which r²SCAN relaxed it, with its middle held. A reconstruction may have been missed.", "The remaining notes are on the crystal's structure and ground state.", "The gap in r²SCAN is typically 20 to 30% too narrow, by our tests."], "caution": "Some of these results are doubtful; see the notes after them.", "values": {"surface_energy_J_per_m2": 0.88, "ionisation_energy_eV": 6.85, "electron_affinity_eV": 2.52, "ionisation_energy_hse06_eV": 7.74, "electron_affinity_hse06_eV": 2.03, "gap_at_face_eV": 3.73, "filled_surface_states_above_valence_top_eV": 0.43, "empty_surface_states_below_conduction_bottom_eV": 0.18, "tensile_surface_stress_averaged_over_directions_N_per_m": 1.4, "outer_atoms_move_out_from_slab_middle_A": {"Zn": -0.99}}, "structure": {"cell": {"a": 9.385, "b": 9.625, "c": 5.469}, "sites": [["Zn", "8g", 0, 0.1886, 0.25], ["Si", "8j", 0.2084, 0.4179, 0], ["O", "8f", 0.3347, 0, 0.25], ["O", "8j", 0.12, 0.8963, 0], ["O", "8j", 0.1189, 0.274, 0]], "relaxed_in": "r²SCAN", "starting_structure": "a calculated one from the Alexandria database", "slab": {"atoms": 100, "thickness_A": 23.5, "surface_cell": {"a": 5.47, "b": 9.62, "gamma": 90.0}}}, "ground_state": {"method": "r²SCAN", "program": "dft", "energy_above_hull_meV_per_atom": 39, "magnetic_order": "none"}, "notes_on_the_results": {"notes": ["Relaxing moves Zn atoms by up to 1.2 Å, so the values are of a face that has rearranged, and may no longer end as it was cut.", "Another cut of this face gives 0.62 J/m².", "The remaining notes are on the crystal's structure and ground state.", "The crystal's relaxation moved far from the starting structure.", "Another structure of this formula, a measured one (COD 2106565) in space group C2/c, lies 11 meV per atom below the crystal."]}, "run_times": {"this_property": ["The learned potential PET-OMat, first guess at the structure, which DFT may not use (20 atoms): 10 s on 4 vCPUs (Intel Xeon).", "The learned potential PET-OMat, screening and relaxations of candidate slabs, 3 runs (at most 128 atoms): from 4.8 min (1 face) to 18 min (12 faces) on 16 vCPUs (AMD EPYC), summing to 29 min.", "r²SCAN relaxation in a fixed cell, 9 runs (cell with vacuum): from 20 s (60 atoms, 6 k-points, 9 steps) to 3.7 min (200 atoms, 4 k-points, 12 steps) on 16 vCPUs, summing to 11 min.", "r²SCAN single point, 9 runs (cell with vacuum): from 11 s (60 atoms, 9 k-points) to 1.8 min (200 atoms, 6 k-points) on 16 vCPUs (AMD EPYC), summing to 5.0 min.", "r²SCAN single point, 6 runs: from 10 s (20 atoms, 54 k-points) to 29 s (60 atoms, 6 k-points, cell with vacuum) on 4 vCPUs (AMD EPYC), summing to 1.8 min.", "r²SCAN single point with band energies, 4 runs (cell with vacuum): from 48 s (100 atoms, 12 k-points, bands at 18 k-points) to 3.0 min (200 atoms, 6 k-points, bands at 12 k-points) on 16 vCPUs, summing to 7.7 min.", "r²SCAN single point with band energies, 2 runs (20 atoms, bands at 1 k-point): 7 s (24 k-points) and 7 s (45 k-points) on 4 vCPUs (AMD EPYC).", "HSE06 single point with band energies (20 atoms, 24 k-points, bands at 2 k-points): 14 s on 16 vCPUs (AMD EPYC).", "HSE06 single point, 2 runs (60 atoms, 6 k-points, cell with vacuum): 48 to 75 s each on 16 vCPUs (AMD EPYC).", "Together these used 15 vCPU-hours.", "These runs were for 5 cuts of its faces together."]}}